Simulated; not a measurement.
{"formula": "HfZr3N4", "space_group": "R-3m", "property": "electric field gradients and quadrupole couplings", "method": {"name": "r²SCAN", "program": "dft", "known_error": "In our tests on 74 crystals, 83 quadrupole couplings of various elements lay typically 10% from the measured ones, and within 25% four times in five, though small ones can be far off."}, "notes": ["The gradients are for atoms at rest. Vzz is the tensor's principal value of largest size. A coupling is the size of eQVzz/h, for the isotope's tabulated quadrupole moment Q (Stone, IAEA, INDC(NDS)-0833, 2021). A site's number counts its element's sites in the structure's order.", "Spin–orbit coupling is left out, which can move the gradients at and beside Hf. In our tests it moved some heavy elements' by next to nothing, and Bi's in Bi₂Se₃ by over half."], "caution": "Some of these results are doubtful; see the notes after them.", "values": {"sites": {"Hf": {"Vzz_1e21_V_per_m2": 1.96, "asymmetry": 0.0, "isotope": "177Hf", "quadrupole_coupling_size_MHz": 160, "highest_NQR_line_MHz": 34.3}, "Zr1": {"Vzz_1e21_V_per_m2": -0.11, "asymmetry": 0.0, "isotope": "91Zr", "quadrupole_coupling_size_MHz": 0.473, "highest_NQR_line_MHz": 0.142}, "Zr2": {"Vzz_1e21_V_per_m2": -0.41, "asymmetry": 0.0, "isotope": "91Zr", "quadrupole_coupling_size_MHz": 1.75, "highest_NQR_line_MHz": 0.526}, "N1": {"Vzz_1e21_V_per_m2": 0.11, "asymmetry": 0.0, "Vzz_axis": "along c", "isotope": "14N", "quadrupole_coupling_size_MHz": 0.056, "highest_NQR_line_MHz": 0.042}, "N2": {"Vzz_1e21_V_per_m2": -0.13, "asymmetry": 0.0, "Vzz_axis": "along c", "isotope": "14N", "quadrupole_coupling_size_MHz": 0.064, "highest_NQR_line_MHz": 0.048}}}, "structure": {"cell": {"a": 3.231, "c": 31.705}, "sites": [["Hf", "3a", 0, 0, 0], ["Zr", "3b", 0, 0, 0.5], ["Zr", "6c", 0, 0, 0.2501], ["N", "6c", 0, 0, 0.1249], ["N", "6c", 0, 0, 0.3733]], "relaxed_in": "r²SCAN", "starting_structure": "a calculated one from the Alexandria database"}, "ground_state": {"method": "r²SCAN", "program": "dft", "energy_above_hull_meV_per_atom": 33, "magnetic_order": "none"}, "notes_on_the_results": {"notes": ["At N1, a coarser mesh of k-points changes the gradient by 6%.", "By Löwdin's projections, N1's p orbital along the axis of Vzz holds 1.42 electrons, and the two across it 1.42 each on average; N2's p orbital along the axis of Vzz holds 1.43 electrons, and the two across it 1.42 each on average. These counts move charge from anions to cations, so they compare only between sites with like neighbours, and to about 0.03 electron. In our tests an imbalance of under 0.2 electron followed the gradient poorly.", "At Hf, Zr1 and Zr2, a coarser mesh of k-points may change the gradient by up to a quarter, or by 0.04 × 10²¹ V/m² where it is small."]}, "run_times": {"this_property": ["r²SCAN single point with electric field gradients (8 atoms, 5,292 k-points): 13 s on 16 vCPUs (AMD EPYC).", "r²SCAN single point with electric field gradients (8 atoms, 2,000 k-points): 13 s on 4 vCPUs (AMD EPYC).", "r²SCAN single point (8 atoms, 1,024 k-points): 18 s on 4 vCPUs (AMD EPYC).", "Together these used 5.5 vCPU-minutes."]}}